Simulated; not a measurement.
{"series": "the step X–H → bare X + H on a nearby anion (X is the site's own atom), at the dangling bonds in a stack of HfO₂ on Si(001)", "what_changes": "the site", "about": "These values are gathered from the members' own records, and the series may have further members that aren't given here. A pair of members is compared in the methods that have both. The methods disagree on it if two put it in opposite orders, each by more than any stated margin, and it's otherwise too close to tell if one is within that margin. Signs are counted likewise. A percentage is null where the mean size is within the margin. Agreement between methods doesn't show that they're right.", "quantities": [{"quantity": "the barrier from the start, in eV", "methods_and_checks": ["Plane-wave PAW DFT, with waves that fade out about a cutoff of 510 eV and end at 561, the one k-point (¼, ¼, ¼) and 0.01 eV of Gaussian smearing. A learned potential proposed each route, and r²SCAN and HSE06 each relaxed its ends and its elastic band, unless a member's note says otherwise. The other hybrids are single points on HSE06's path, and the other functionals on r²SCAN's. Each member has its own lowest route, so the partner atoms can differ, as well as what the series changes. A route has a start and an end. Each is this route's own local minimum, with the reactants or the products side by side, and their lowest form can lie well under it. Against 10 measured activation energies of H₂'s reaction with dangling bonds and of the H's loss, with zero-point terms, HSE06 was 0.35 eV off on average (16% of their size). That missed our marks, but beat predicting no change between like cases. The others' mean misses were: HISS 0.36 eV (17%), r²SCAN 0.39 eV (18%). At the Si and Ge of a channel, its barriers counted from H₂ in the gas were on average 0.33 eV too low (21%), and its energies to free an H atom 0.48 eV too high (18%). Some of the measured barriers count from H₂ dissolved in the oxide, which could move that first error by 0.1 eV (6%) either way. Those are all in Si, SiGe, SiC or SiO₂, and no other material's, passivant's or step's energy was checked."], "members": [{"member": "a dangling bond on Si, backed by three Si, at H111, 0.6 Å into the Si from interface 1, the upper (001) face of Si under HfO₂", "note": "In r²SCAN the end lies under 0.03 eV below the top, and so is hardly a minimum.", "HSE06": 0.96, "HISS": 1.13, "r²SCAN": 0.94, "RPBE": 0.81}, {"member": "a dangling bond on Si, backed by three Si, at H124, 0.7 Å into the Si from interface 2, the lower (001) face of Si under HfO₂", "note": "In HSE06 Si6 doesn't end bare, but bonded to Hf169 too.", "HSE06": 1.25, "HISS": 1.46, "r²SCAN": 1.2, "RPBE": 1.09}, {"member": "a dangling bond on Si, backed by two Si and one O, at H113, 0.4 Å into the Si from interface 1, the upper (001) face of Si under HfO₂", "note": "In r²SCAN another route's end, with the products placed otherwise, lies 0.06 eV under this one's, so the barrier from there is that much higher.", "HSE06": 1.76, "HISS": 1.96, "r²SCAN": 1.73, "RPBE": 1.57}, {"member": "a dangling bond on Si, backed by two Si and one O, at H122, 0.6 Å into the Si from interface 2, the lower (001) face of Si under HfO₂", "note": "In r²SCAN the program warned that an end may lie above its minimum, which would make the barrier from it too low.", "HSE06": 1.57, "HISS": 1.76, "r²SCAN": 1.56, "RPBE": 1.43}], "agreement": {"margin": 0.05, "all methods": {"on_each_member's_sign": {"agree": 4, "disagree": 0}, "on_each_pair's_order": {"agree": 6, "disagree": 0}}, "HISS against HSE06": {"on_each_member's_sign": {"agree": 4, "disagree": 0}, "on_each_pair's_order": {"agree": 6, "disagree": 0}, "mean_difference": 0.192, "mean_absolute_difference_as_percent_of_the_mean_size": 13.9, "mean_absolute_difference_in_changes_between_members_as_percent_of_their_mean_size": 4.8}, "r²SCAN against HSE06": {"on_each_member's_sign": {"agree": 4, "disagree": 0}, "on_each_pair's_order": {"agree": 6, "disagree": 0}, "mean_difference": -0.0275, "mean_absolute_difference_as_percent_of_the_mean_size": 2.0, "mean_absolute_difference_in_changes_between_members_as_percent_of_their_mean_size": 4.8}, "RPBE against HSE06": {"on_each_member's_sign": {"agree": 4, "disagree": 0}, "on_each_pair's_order": {"agree": 6, "disagree": 0}, "mean_difference": -0.16, "mean_absolute_difference_as_percent_of_the_mean_size": 11.6, "mean_absolute_difference_in_changes_between_members_as_percent_of_their_mean_size": 5.9}}}, {"quantity": "the reverse barrier, in eV", "methods_and_checks": ["Plane-wave PAW DFT, with waves that fade out about a cutoff of 510 eV and end at 561, the one k-point (¼, ¼, ¼) and 0.01 eV of Gaussian smearing. A learned potential proposed each route, and r²SCAN and HSE06 each relaxed its ends and its elastic band, unless a member's note says otherwise. The other hybrids are single points on HSE06's path, and the other functionals on r²SCAN's. Each member has its own lowest route, so the partner atoms can differ, as well as what the series changes. A route has a start and an end. Each is this route's own local minimum, with the reactants or the products side by side, and their lowest form can lie well under it. Against 10 measured activation energies of H₂'s reaction with dangling bonds and of the H's loss, with zero-point terms, HSE06 was 0.35 eV off on average (16% of their size). That missed our marks, but beat predicting no change between like cases. The others' mean misses were: HISS 0.36 eV (17%), r²SCAN 0.39 eV (18%). At the Si and Ge of a channel, its barriers counted from H₂ in the gas were on average 0.33 eV too low (21%), and its energies to free an H atom 0.48 eV too high (18%). Some of the measured barriers count from H₂ dissolved in the oxide, which could move that first error by 0.1 eV (6%) either way. Those are all in Si, SiGe, SiC or SiO₂, and no other material's, passivant's or step's energy was checked."], "members": [{"member": "a dangling bond on Si, backed by three Si, at H111, 0.6 Å into the Si from interface 1, the upper (001) face of Si under HfO₂", "note": "In r²SCAN the end lies under 0.03 eV below the top, and so is hardly a minimum.", "HSE06": 0.07, "HISS": 0.09, "r²SCAN": 0.02, "RPBE": 0.02}, {"member": "a dangling bond on Si, backed by three Si, at H124, 0.7 Å into the Si from interface 2, the lower (001) face of Si under HfO₂", "note": "In HSE06 Si6 doesn't end bare, but bonded to Hf169 too.", "HSE06": 0.98, "HISS": 1.11, "r²SCAN": 0.84, "RPBE": 0.78}, {"member": "a dangling bond on Si, backed by two Si and one O, at H113, 0.4 Å into the Si from interface 1, the upper (001) face of Si under HfO₂", "note": "In r²SCAN another route's end, with the products placed otherwise, lies 0.06 eV under this one's, so the barrier from there is that much higher.", "HSE06": 0.18, "HISS": 0.24, "r²SCAN": 0.11, "RPBE": 0.07}, {"member": "a dangling bond on Si, backed by two Si and one O, at H122, 0.6 Å into the Si from interface 2, the lower (001) face of Si under HfO₂", "note": "In r²SCAN the program warned that an end may lie above its minimum, which would make the barrier from it too low.", "HSE06": 0.21, "HISS": 0.25, "r²SCAN": 0.17, "RPBE": 0.14}], "agreement": {"margin": 0.05, "all methods": {"on_each_member's_sign": {"agree": 3, "disagree": 0, "too_close_to_tell": 1}, "on_each_pair's_order": {"agree": 4, "disagree": 0, "too_close_to_tell": 2}}, "HISS against HSE06": {"on_each_member's_sign": {"agree": 4, "disagree": 0}, "on_each_pair's_order": {"agree": 5, "disagree": 0, "too_close_to_tell": 1}, "mean_difference": 0.0625, "mean_absolute_difference_as_percent_of_the_mean_size": 17.4, "mean_absolute_difference_in_changes_between_members_as_percent_of_their_mean_size": 12.7}, "r²SCAN against HSE06": {"on_each_member's_sign": {"agree": 3, "disagree": 0, "too_close_to_tell": 1}, "on_each_pair's_order": {"agree": 5, "disagree": 0, "too_close_to_tell": 1}, "mean_difference": -0.075, "mean_absolute_difference_as_percent_of_the_mean_size": 20.8, "mean_absolute_difference_in_changes_between_members_as_percent_of_their_mean_size": 11.6}, "RPBE against HSE06": {"on_each_member's_sign": {"agree": 3, "disagree": 0, "too_close_to_tell": 1}, "on_each_pair's_order": {"agree": 4, "disagree": 0, "too_close_to_tell": 2}, "mean_difference": -0.107, "mean_absolute_difference_as_percent_of_the_mean_size": 29.9, "mean_absolute_difference_in_changes_between_members_as_percent_of_their_mean_size": 17.8}}}, {"quantity": "the reaction energy, in eV", "methods_and_checks": ["Plane-wave PAW DFT, with waves that fade out about a cutoff of 510 eV and end at 561, the one k-point (¼, ¼, ¼) and 0.01 eV of Gaussian smearing. A learned potential proposed each route, and r²SCAN and HSE06 each relaxed its ends and its elastic band, unless a member's note says otherwise. The other hybrids are single points on HSE06's path, and the other functionals on r²SCAN's. Each member has its own lowest route, so the partner atoms can differ, as well as what the series changes. A route has a start and an end. Each is this route's own local minimum, with the reactants or the products side by side, and their lowest form can lie well under it. Against 10 measured activation energies of H₂'s reaction with dangling bonds and of the H's loss, with zero-point terms, HSE06 was 0.35 eV off on average (16% of their size). That missed our marks, but beat predicting no change between like cases. The others' mean misses were: HISS 0.36 eV (17%), r²SCAN 0.39 eV (18%). At the Si and Ge of a channel, its barriers counted from H₂ in the gas were on average 0.33 eV too low (21%), and its energies to free an H atom 0.48 eV too high (18%). Some of the measured barriers count from H₂ dissolved in the oxide, which could move that first error by 0.1 eV (6%) either way. Those are all in Si, SiGe, SiC or SiO₂, and no other material's, passivant's or step's energy was checked."], "members": [{"member": "a dangling bond on Si, backed by three Si, at H111, 0.6 Å into the Si from interface 1, the upper (001) face of Si under HfO₂", "note": "In r²SCAN the end lies under 0.03 eV below the top, and so is hardly a minimum.", "HSE06": 0.88, "HISS": 1.04, "r²SCAN": 0.92, "RPBE": 0.79}, {"member": "a dangling bond on Si, backed by three Si, at H124, 0.7 Å into the Si from interface 2, the lower (001) face of Si under HfO₂", "note": "In HSE06 Si6 doesn't end bare, but bonded to Hf169 too.", "HSE06": 0.27, "HISS": 0.35, "r²SCAN": 0.35, "RPBE": 0.3}, {"member": "a dangling bond on Si, backed by two Si and one O, at H113, 0.4 Å into the Si from interface 1, the upper (001) face of Si under HfO₂", "note": "In r²SCAN another route's end, with the products placed otherwise, lies 0.06 eV under this one's, so the barrier from there is that much higher.", "HSE06": 1.57, "HISS": 1.73, "r²SCAN": 1.63, "RPBE": 1.49}, {"member": "a dangling bond on Si, backed by two Si and one O, at H122, 0.6 Å into the Si from interface 2, the lower (001) face of Si under HfO₂", "note": "In r²SCAN the program warned that an end may lie above its minimum, which would make the barrier from it too low.", "HSE06": 1.36, "HISS": 1.51, "r²SCAN": 1.4, "RPBE": 1.28}], "agreement": {"margin": 0.05, "all methods": {"on_each_member's_sign": {"agree": 4, "disagree": 0}, "on_each_pair's_order": {"agree": 6, "disagree": 0}}, "HISS against HSE06": {"on_each_member's_sign": {"agree": 4, "disagree": 0}, "on_each_pair's_order": {"agree": 6, "disagree": 0}, "mean_difference": 0.137, "mean_absolute_difference_as_percent_of_the_mean_size": 13.5, "mean_absolute_difference_in_changes_between_members_as_percent_of_their_mean_size": 5.7}, "r²SCAN against HSE06": {"on_each_member's_sign": {"agree": 4, "disagree": 0}, "on_each_pair's_order": {"agree": 6, "disagree": 0}, "mean_difference": 0.055, "mean_absolute_difference_as_percent_of_the_mean_size": 5.4, "mean_absolute_difference_in_changes_between_members_as_percent_of_their_mean_size": 3.2}, "RPBE against HSE06": {"on_each_member's_sign": {"agree": 4, "disagree": 0}, "on_each_pair's_order": {"agree": 6, "disagree": 0}, "mean_difference": -0.055, "mean_absolute_difference_as_percent_of_the_mean_size": 6.9, "mean_absolute_difference_in_changes_between_members_as_percent_of_their_mean_size": 8.2}}}, {"quantity": "the top's height over the separated reactants, with the site neutral, any molecule in the gas and any carrier at the band edge of Si, in eV", "methods_and_checks": ["Plane-wave PAW DFT, with waves that fade out about a cutoff of 510 eV and end at 561, the one k-point (¼, ¼, ¼) and 0.01 eV of Gaussian smearing. A learned potential proposed each route, and r²SCAN and HSE06 each relaxed its ends and its elastic band, unless a member's note says otherwise. The other hybrids are single points on HSE06's path, and the other functionals on r²SCAN's. Each member has its own lowest route, so the partner atoms can differ, as well as what the series changes. A route has a start and an end. Each is this route's own local minimum, with the reactants or the products side by side, and their lowest form can lie well under it. Against 10 measured activation energies of H₂'s reaction with dangling bonds and of the H's loss, with zero-point terms, HSE06 was 0.35 eV off on average (16% of their size). That missed our marks, but beat predicting no change between like cases. The others' mean misses were: HISS 0.36 eV (17%), r²SCAN 0.39 eV (18%). At the Si and Ge of a channel, its barriers counted from H₂ in the gas were on average 0.33 eV too low (21%), and its energies to free an H atom 0.48 eV too high (18%). Some of the measured barriers count from H₂ dissolved in the oxide, which could move that first error by 0.1 eV (6%) either way. Those are all in Si, SiGe, SiC or SiO₂, and no other material's, passivant's or step's energy was checked."], "members": [{"member": "a dangling bond on Si, backed by three Si, at H111, 0.6 Å into the Si from interface 1, the upper (001) face of Si under HfO₂", "note": "In r²SCAN the end lies under 0.03 eV below the top, and so is hardly a minimum.", "HSE06": 0.96, "HISS": 1.13, "r²SCAN": 0.94, "RPBE": 0.81}, {"member": "a dangling bond on Si, backed by three Si, at H124, 0.7 Å into the Si from interface 2, the lower (001) face of Si under HfO₂", "note": "In HSE06 Si6 doesn't end bare, but bonded to Hf169 too.", "HSE06": 1.25, "HISS": 1.46, "r²SCAN": 1.2, "RPBE": 1.09}, {"member": "a dangling bond on Si, backed by two Si and one O, at H113, 0.4 Å into the Si from interface 1, the upper (001) face of Si under HfO₂", "note": "In r²SCAN another route's end, with the products placed otherwise, lies 0.06 eV under this one's, so the barrier from there is that much higher.", "HSE06": 1.76, "HISS": 1.96, "r²SCAN": 1.73, "RPBE": 1.57}, {"member": "a dangling bond on Si, backed by two Si and one O, at H122, 0.6 Å into the Si from interface 2, the lower (001) face of Si under HfO₂", "note": "In r²SCAN the program warned that an end may lie above its minimum, which would make the barrier from it too low.", "HSE06": 1.57, "HISS": 1.76, "r²SCAN": 1.56, "RPBE": 1.43}], "agreement": {"margin": 0.05, "all methods": {"on_each_member's_sign": {"agree": 4, "disagree": 0}, "on_each_pair's_order": {"agree": 6, "disagree": 0}}, "HISS against HSE06": {"on_each_member's_sign": {"agree": 4, "disagree": 0}, "on_each_pair's_order": {"agree": 6, "disagree": 0}, "mean_difference": 0.192, "mean_absolute_difference_as_percent_of_the_mean_size": 13.9, "mean_absolute_difference_in_changes_between_members_as_percent_of_their_mean_size": 4.8}, "r²SCAN against HSE06": {"on_each_member's_sign": {"agree": 4, "disagree": 0}, "on_each_pair's_order": {"agree": 6, "disagree": 0}, "mean_difference": -0.0275, "mean_absolute_difference_as_percent_of_the_mean_size": 2.0, "mean_absolute_difference_in_changes_between_members_as_percent_of_their_mean_size": 4.8}, "RPBE against HSE06": {"on_each_member's_sign": {"agree": 4, "disagree": 0}, "on_each_pair's_order": {"agree": 6, "disagree": 0}, "mean_difference": -0.16, "mean_absolute_difference_as_percent_of_the_mean_size": 11.6, "mean_absolute_difference_in_changes_between_members_as_percent_of_their_mean_size": 5.9}}}]}